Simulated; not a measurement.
{"formula": "Sc20O19", "space_group": "I4/m", "property": "relaxed structure and formation energy", "method": {"name": "r²SCAN", "program": "dft", "known_error": "On oxides and halides in our tests, it missed measured formation enthalpies by 0.07 eV per atom and volumes by 1% on average. Its competing phases and elements may have used any of our builds. Put on one zero, their energies agreed within 0.13 meV per atom in nine of ten, but about one magnetic run in fifty ended in another state."}, "notes": ["A learned potential took the relaxation's first steps, and DFT finished it. No distortion of lower symmetry was looked for, except any that an order of spins or orbitals brings, so the crystal may be unstable against one.", "The hull is built from a list of measured and predicted phases of these elements, in the same method. Most of those were relaxed by a learned potential and then loosely by DFT, which in a few left the potential's cell as it was.", "In our tests the cohesive energies of 22 transition metals missed by 0.4 eV per atom on average, and a compound carries its elements' errors in proportion.", "The states at the Fermi level are averaged over about 0.1 eV.", "A label such as Sc1 counts that element's sites, in the structure's order.", "The formation energy is relative to hcp Sc (ferromagnetic in r²SCAN, unlike the real metal; the moments lower that metal by about 40 meV per Sc atom) and O₂ molecules.", "Our list of phases has no other structure of this formula, so none was compared.", "The relaxed crystal is itself among the listed phases, one from the Materials Project."], "structure": {"cell": {"a": 9.954, "c": 8.896}, "sites": [["Sc", "4c", 0, 0.5, 0], ["Sc", "4e", 0, 0, 0.253], ["Sc", "8h", 0.1017, 0.1978, 0], ["Sc", "8h", 0.3025, 0.6003, 0], ["Sc", "16i", 0.0985, 0.7056, 0.2526], ["O", "2a", 0, 0, 0], ["O", "4d", 0, 0.5, 0.25], ["O", "8h", 0.098, 0.6993, 0], ["O", "8h", 0.1943, 0.3988, 0], ["O", "16i", 0.1019, 0.2057, 0.2462]], "relaxed_in": "r²SCAN", "before_relaxation": {"source": "a calculated one from the Materials Project", "space_group": "I4/m", "cell": {"a": 10.02, "c": 8.958}, "sites": [["Sc", "4c", 0, 0.5, 0], ["Sc", "4e", 0, 0, 0.2504], ["Sc", "8h", 0.101, 0.199, 0], ["Sc", "8h", 0.2999, 0.6007, 0], ["Sc", "16i", 0.1002, 0.7036, 0.2509], ["O", "2a", 0, 0, 0], ["O", "4d", 0, 0.5, 0.25], ["O", "8h", 0.0991, 0.701, 0], ["O", "8h", 0.1966, 0.4009, 0], ["O", "16i", 0.0991, 0.2023, 0.2486]]}}, "values": {"formation_energy_eV_per_atom": -3.046, "energy_above_hull_meV_per_atom": 86, "cohesive_energy_eV_per_atom": 6.5, "band_gap_eV": 0.0, "states_at_fermi_level_per_eV_per_atom": 0.41, "unenhanced_sommerfeld_coefficient_mJ_per_K2_per_mol_of_atoms": 0.97, "density_g_per_cm3": 4.53, "volume_Å3_per_atom": 11.3, "magnetic_order": "none", "dimensions_of_bonding": 3, "is_polar": false, "nearest_neighbours_Å": {"Sc–O": 2.18}, "neighbours": {"Sc1, Sc3 and Sc5": "6 O at 2.18 to 2.27 Å [ScO₆ octahedron, angles 87 to 95°]", "Sc2 and Sc4": "5 O at 2.25 to 2.29 Å and 12 Sc at 3.09 to 3.21 Å", "O1, O3, O4 and O5": "6 Sc at 2.18 to 2.29 Å", "O2": "6 Sc (2 at 2.22 and 4 at 2.27 Å)"}, "lowest_mixture_of_other_formulas": [{"formula": "Sc2O3", "space_group": "Ia-3", "share_of_atoms": 0.812, "formation_energy_eV_per_atom": -3.857, "structure_is_from": "the Materials Project"}, {"formula": "Sc", "share_of_atoms": 0.188}], "energy_above_that_mixture_meV_per_atom": 86}, "notes_on_the_results": {"notes": ["Through their 6 O, Sc1, Sc3 and Sc5 each share edges with 12 Sc, and corners with 6 Sc (Sc–O–Sc 174 to 180°). Through their 5 O, Sc2 and Sc4 each share edges with 8 Sc, and corners with 9 Sc (Sc–O–Sc 86 to 180°).", "No lower state came from starting with parallel or opposed spins."]}, "run_times": {"relaxation_and_ground_state": ["The learned potential PET-MAD, first guess at the structure, which DFT may not use (39 atoms): 12 s on 4 vCPUs (AMD EPYC).", "r²SCAN single point, 9 runs (39 atoms): from 13 s (48 k-points, light settings) to 1.7 min (45 k-points, spin-polarised, light settings) on 4 vCPUs, summing to 6.6 min.", "r²SCAN single point, 3 runs: from 33 s (78 atoms, 24 k-points, spin-polarised, light settings) to 53 s (39 atoms, 45 k-points, spin-polarised, light settings) on 16 vCPUs, summing to 2.2 min.", "r²SCAN single point (78 atoms, 24 k-points, spin-polarised, light settings): 4 s on one H100 GPU.", "r²SCAN relaxation (39 atoms, 96 k-points, 6 steps): 92 s on 4 vCPUs (Intel Xeon Platinum 8488C).", "r²SCAN single point with band energies (39 atoms, 96 k-points, bands at 89 k-points): 35 s on 16 vCPUs (AMD EPYC).", "Together these used 78 vCPU-minutes and 4 s of an H100."]}}